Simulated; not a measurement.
{"formula": "Mg2PdAg5", "space_group": "Pbam", "property": "relaxed structure and formation energy", "method": {"name": "r²SCAN", "program": "dft", "known_error": "On alloys and other crystals with few anions or none in our tests, it missed measured formation enthalpies by 0.05 eV per atom and volumes by 1.5% on average. Its competing phases and elements may have used any of our builds. Put on one zero, their energies agreed within 0.13 meV per atom in nine of ten, but about one magnetic run in fifty ended in another state."}, "notes": ["A learned potential took the relaxation's first steps, and DFT finished it. No distortion of lower symmetry was looked for, except any that an order of spins or orbitals brings, so the crystal may be unstable against one.", "The hull is built from a list of measured and predicted phases of these elements, in the same method. Most of those were relaxed by a learned potential and then loosely by DFT, which in a few left the potential's cell as it was.", "In our tests the cohesive energies of 22 transition metals missed by 0.4 eV per atom on average, and a compound carries its elements' errors in proportion.", "The states at the Fermi level are averaged over about 0.1 eV.", "A label such as Ag1 counts that element's sites, in the structure's order.", "The formation energy is relative to hcp Mg, fcc Pd (ferromagnetic in r²SCAN, unlike the real metal; the moments lower that metal by about 10 meV per Pd atom) and fcc Ag.", "Our list of phases has no other structure of this formula, so none was compared."], "values": {"formation_energy_eV_per_atom": -0.218, "energy_above_hull_meV_per_atom": 27, "cohesive_energy_eV_per_atom": 2.95, "band_gap_eV": 0.0, "states_at_fermi_level_per_eV_per_atom": 0.31, "unenhanced_sommerfeld_coefficient_mJ_per_K2_per_mol_of_atoms": 0.73, "density_g_per_cm3": 8.49, "volume_Å3_per_atom": 16.97, "magnetic_order": "none", "dimensions_of_bonding": 3, "is_polar": false, "nearest_neighbours_Å": {"Mg–Pd": 2.76, "Ag–Ag": 2.84}, "neighbours": {"Mg": "2 Pd at 2.76 Å and 10 Ag at 2.84 to 2.98 Å [cuboctahedron]", "Pd": "4 Mg at 2.76 Å and 8 Ag (4 at 2.91 and 4 at 2.92 Å) [cuboctahedron]", "Ag1": "6 Ag (4 at 2.85 and 2 at 2.91 Å), 4 Mg at 2.90 Å and 2 Pd at 2.91 Å [cuboctahedron]", "Ag2": "6 Ag (2 at 2.84, 2 at 2.85 and 2 at 2.87 Å), 4 Mg at 2.84 to 2.98 Å and 2 Pd at 2.92 Å [cuboctahedron]", "Ag3": "7 Ag (2 at 2.84, 2 at 2.87 and 3 at 2.91 Å), 4 Mg (2 at 2.90 and 2 at 2.94 Å) and 1 Pd at 2.91 Å [cuboctahedron]"}, "shortest_distances_of_other_pairs_Å": {"Mg–Mg": 3.78}, "lowest_mixture_of_other_formulas": [{"formula": "Mg3Ag13", "space_group": "P4mm", "share_of_atoms": 0.667, "formation_energy_eV_per_atom": -0.098, "structure_is_by_analogy": true}, {"formula": "MgPd", "space_group": "Pm-3m", "share_of_atoms": 0.25, "formation_energy_eV_per_atom": -0.717, "structure_is_from": "the Materials Project"}, {"formula": "Ag", "share_of_atoms": 0.083}], "energy_above_that_mixture_meV_per_atom": 27}, "structure": {"cell": {"a": 5.822, "b": 11.632, "c": 4.011}, "sites": [["Mg", "4g", 0.2259, 0.1169, 0], ["Pd", "2b", 0, 0, 0.5], ["Ag", "2d", 0, 0.5, 0.5], ["Ag", "4g", 0.2378, 0.3724, 0], ["Ag", "4h", 0.0172, 0.7498, 0.5]], "relaxed_in": "r²SCAN", "before_relaxation": {"source": "a calculated one from the Alexandria database", "space_group": "Pbam", "cell": {"a": 5.924, "b": 11.82, "c": 4.004}, "sites": [["Mg", "4g", 0.2273, 0.1178, 0], ["Pd", "2b", 0, 0, 0.5], ["Ag", "2d", 0, 0.5, 0.5], ["Ag", "4g", 0.241, 0.3733, 0], ["Ag", "4h", 0.0144, 0.7494, 0.5]]}}, "notes_on_the_results": {"notes": ["No lower state came from starting with parallel spins."]}, "run_times": {"relaxation_and_ground_state": ["The learned potential PET-MAD, first guess at the structure, which DFT may not use (16 atoms): 13 s on 4 vCPUs (AMD EPYC).", "r²SCAN single point, 2 runs (16 atoms): 14 s (150 k-points, light settings) and 17 s (32 k-points, spin-polarised) on 4 vCPUs (AMD EPYC).", "r²SCAN single point, 3 runs (16 atoms): from 10 s (150 k-points, spin-polarised, light settings) to 20 s (324 k-points) on 16 vCPUs, summing to 42 s.", "r²SCAN relaxation, 2 runs (16 atoms): 13 s (140 k-points, 4 steps) and 26 s (324 k-points, 7 steps) on 16 vCPUs (AMD EPYC).", "r²SCAN single point with band energies (16 atoms, 180 k-points, bands at 156 k-points): 24 s on 16 vCPUs (AMD EPYC).", "Together these used 31 vCPU-minutes."]}}